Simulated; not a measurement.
{"formula": "TiTaC2", "space_group": "R-3m", "property": "vacancy", "of": {"defect": "Ta vacancy", "charge": 0}, "method": {"name": "r²SCAN supercell, relaxed in a fixed cell", "program": "dft", "known_error": "In 25 pure metals the vacancy's energy was 0.3 eV from the measured one on average and up to 1.1 eV off; no alloy or metallic compound was checked, and of magnetic compounds only two oxides, whose O vacancies were 0.3 and 0.9 eV too high."}, "notes": ["It is in a supercell of 60 atoms that repeats every 9.3 Å.", "In the compound the chemical potential of Ta is at most its element's, and wherever it is lower, the vacancy costs less by as much.", "The values leave out spin–orbit coupling."], "caution": "The crystal's structure or ground state is in some doubt; see the notes after the results.", "structure": {"cell": {"a": 3.114, "c": 15.209}, "sites": [["Ti", "3a", 0, 0, 0], ["Ta", "3b", 0, 0, 0.5], ["C", "6c", 0, 0, 0.251]], "relaxed_in": "r²SCAN", "starting_structure": "a calculated one from the Materials Project"}, "values": {"formation_energy_with_its_atom_put_in_its_element_eV": 5.65, "the_same_with_no_atom_moved_eV": 6.5, "may_be_far_lower_in_a_larger_supercell": true, "element_as": "bcc Ta (space group Im-3m)", "change_of_net_moment_muB": 0.0}, "ground_state": {"method": "r²SCAN", "program": "dft", "energy_above_hull_meV_per_atom": 10, "magnetic_order": "none"}, "notes_on_the_results": {"notes": ["Relaxing moves the nearest atoms: 6 C by 0.07 Å outwards.", "A learned potential (PET-OMat) gave DFT its first guess, and found no other low minimum by pushing the atoms around this vacancy. Two further starting structures for DFT had two opposite C inside the vacancy as a dimer, which published calculations find lowest in rock-salt carbides of Ti, Zr, Hf and V, though not of Nb or Ta (Smirnova et al., arXiv:2310.04841). Those gave no lower form. In our tests on two such carbides, the dimer fell by 1.6 and 1.9 eV against the symmetric vacancy between supercells of 64 and 216 atoms. So a lone vacancy may cost less than it does here, and dimers in unlike supercells can't be compared closely. Also relaxed: the same site from a starting structure with a dimer, 1.96 eV higher (its largest move is C's 2.36 Å and its shortest new contact is C–C at 1.49 Å); the same site from a starting structure with a dimer, 2.63 eV higher (its largest move is C's 2.31 Å and its shortest new contact is C–C at 1.48 Å). That comparison is only on the relaxation's coarser k-points.", "The remaining notes are on the crystal's structure and ground state.", "The crystal lies 10 meV per atom above another structure of this formula, one from our own calculations in space group I4_1/amd."]}, "run_times": {"this_property": ["The learned potential PET-OMat, relaxations of a supercell with a vacancy (59 atoms, 1 defect position): 21 s on 16 vCPUs (Intel Xeon).", "r²SCAN relaxation in a fixed cell, 4 runs (3×3×3 k-mesh): from 27 s (59 atoms, 5 steps) to 38 s (59 atoms, 6 steps) on 16 vCPUs (AMD EPYC), summing to 2.2 min.", "r²SCAN single point, 7 runs (59 atoms): from 39 s (3×3×3 k-mesh, spin-polarised) to 2.1 min (216 k-points) on 16 vCPUs (AMD EPYC), summing to 6.5 min.", "r²SCAN single point, 3 runs: from 5 s (4 atoms, 405 k-points) to 1.8 min (59 atoms, 3×3×3 k-mesh) on 4 vCPUs (Intel Xeon), summing to 2.3 min.", "Together these used 2.6 vCPU-hours.", "Its runs, timed or not, include those on the perfect crystal, but not any shared ones behind its element's energy."]}}